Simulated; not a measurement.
{"material": "PdHg", "space_group": "P4/mmm (123)", "method": "Plane-wave PAW DFT in our DFT code, on a perfect, fully ordered crystal, which may really be disordered, or stable only at another pressure or temperature. The main method, r²SCAN, relaxed it at 0 K within its space group, and searched its primitive cell for a lower electronic or magnetic state. Its Fermi surface is in r²SCAN, PBEsol, LAK (the meta-GGA of Lebeda, Aschebrock and Kümmel), HSE06 and r²SCAN with spin–orbit coupling, all from that structure and any moments, with no further search. Spin–orbit coupling is left out unless it's named. The interpolated bands were cut into sheets at a row of energies, for a thermal mean at 295 K, and Chambers's formula was summed over the electrons' semiclassical orbits on them, without magnetic breakdown. Except in any section on phonons, the scattering isn't calculated. Every state is assumed to have either the same mean free path λ or the same relaxation time, whose size then cancels from the weak-field Hall coefficient.", "definitions": "The Hall tensor R is that of E = (R B) × J, and is negative for electrons. Its mean is a third of its trace. The Hall density is 1/|eR|, from that mean, and counts the carriers only for a single round pocket. ρλ is the resistivity times an equal path, and its mean is that of the mean conductivity. The Hall mobility is the size of the mean R over the mean resistivity, so in an anisotropic metal it mixes directions. It's left out where the anisotropy is extreme, or puts it above the mobility for every choice of axes. The ballistic conductance is per area of the named plane. x lies along a, y in the plane of a and b, and z at right angles to both.", "tests": "Our tests, as shares of a Hall tensor's largest component (or of 0.5e-10 m³/C, if that is more), for assumed scattering: in the main method, finer meshes and sheets moved about 4,000 metals' tensors at 0 K by a median 0.3%, about one in 100 by over 10%, and the worst by 56%. Our own sum over the triangles stands in for the orbits where the usual sheets failed, where ρλ differs over tenfold between directions, or where the tensors at 0 and 295 K lie very far apart. In PBEsol, VASP with BoltzTraP2 repeated 131 cells of up to 8 atoms within a median 2.5% for equal paths and 5% for equal times, though a tenth were over about 20% off, and the worst 73%. The finer settings moved the mean transverse magnetoresistance at 100 T nm by a median 0.3% of itself and up to 20%, where it's over 0.001%. HSE06's k-mesh is twice as coarse as the others', and neither it nor the phonons' meshes were tested.", "lab_check": "Our Hall coefficients missed their lab check, which was fixed beforehand for equal paths. In 15 nonmagnetic compounds at room temperature, two of them silicides and none an aluminide, the main method's differed from the measured ones by a median 59%, with one sign wrong, and 5 of 14 elements' signs were wrong too. For equal times the compounds' differed by 57%, with no sign wrong. With the phonons' own scattering they differed by 39%, with no sign wrong, in the 14 that gave a value. Most of the measurements are of films or were read off figures, and three doubtful ones were left out. Other studies of three of our worst misses, which we looked for only afterwards, differ from those used by up to tenfold and lie nearer to ours, so these figures may overstate our errors up to twofold.", "series": ["The Hg–Pd system: Hall coefficients", "Crystals in P4/mmm with 1 Pd and 1 X in the primitive cell: Hall coefficients"], "doubts": ["Some of these results are doubtful; see the notes after them."], "with_the_phonons'_scattering": {"method": "The linearised Boltzmann equation was solved at 295 K, at each functional's own 0 K lattice and without spin–orbit coupling, with harmonic phonons and their couplings from density-functional perturbation theory. It leaves out thermal expansion, anharmonicity, defects and all other scattering. The mean free path is ρλ over the resistivity, averaged over three axes.", "by_method": {"r²SCAN": {"Hall_coefficient_1e-10_m3_C": {"field along a": -0.757, "field along c": 0.488, "mean": -0.342}, "resistivity_uohm_cm": {"along a": 5.45, "along c": 2.91, "mean": 4.22}, "mean_free_path_nm": 29.1, "Hall_mobility_cm2_V_s": 8.1, "cell_lengths_A": [3.049, 3.049, 3.764]}, "PBEsol": {"Hall_coefficient_1e-10_m3_C": {"field along a": -0.416, "field along c": 0.698, "mean": -0.045}, "resistivity_uohm_cm": {"along a": 4.67, "along c": 2.51, "mean": 3.63}, "mean_free_path_nm": 33.0, "cell_lengths_A": [3.013, 3.013, 3.734]}, "RPBE": {"Hall_coefficient_1e-10_m3_C": {"field along a": -0.957, "field along c": 0.524, "mean": -0.463}, "resistivity_uohm_cm": {"along a": 6.69, "along c": 3.45, "mean": 5.09}, "mean_free_path_nm": 25.3, "Hall_mobility_cm2_V_s": 9.1, "cell_lengths_A": [3.112, 3.112, 3.847]}}, "the_resistivity's_lab_check": "This method missed its lab check. At room temperature the main method differed from the measured phonon-limited resistivities of 10 compounds by a factor of 1.6 on average (7 too low). Studies of one compound can differ by 70%. It differed from 16 less certain values, most of which include defects' resistance, by a factor of 1.9 on average (15 too low)."}, "Hall_coefficient_at_295_K_for_assumed_scattering_1e-10_m3_C": {"r²SCAN": {"equal_mean_free_paths": {"field along a": -0.548, "field along c": 0.562, "mean": -0.178}, "equal_relaxation_times": {"field along a": -0.653, "field along c": 0.908, "mean": -0.133}}, "PBEsol": {"equal_mean_free_paths": {"field along a": -0.417, "field along c": 0.66, "mean": -0.058}, "equal_relaxation_times": {"field along a": -0.505, "field along c": 0.978, "mean": -0.011}}, "LAK": {"equal_mean_free_paths": {"field along a": -0.682, "field along c": 0.444, "mean": -0.307}, "equal_relaxation_times": {"field along a": -0.821, "field along c": 0.891, "mean": -0.25}}, "HSE06": {"equal_mean_free_paths": {"field along a": -0.615, "field along c": 0.831, "mean": -0.133}, "equal_relaxation_times": {"field along a": -0.625, "field along c": 0.981, "mean": -0.09}}, "r²SCAN with spin–orbit coupling": {"equal_mean_free_paths": {"field along a": -0.33, "field along c": 0.146, "mean": -0.171}, "equal_relaxation_times": {"field along a": -0.507, "field along c": 0.884, "mean": -0.043}}}, "its_mean_for_equal_paths": {"sign": "All 5 methods with a value have it negative, though they share that assumption.", "range_across_methods_1e-10_m3_C": 0.249, "as_percent_of_their_mean_size": 150.0}, "from_that_mean": {"r²SCAN": {"sign": "as of electrons", "Hall_density_1e22_per_cm3": 35.1, "Hall_density_per_atom": 6.14, "Hall_mobility_for_each_nm_of_path_cm2_V_s": 0.142}, "LAK": {"sign": "as of electrons", "Hall_density_1e22_per_cm3": 20.4, "Hall_density_per_atom": 3.56, "Hall_mobility_for_each_nm_of_path_cm2_V_s": 0.242}, "HSE06": {"sign": "as of electrons", "Hall_density_1e22_per_cm3": 47.0, "Hall_density_per_atom": 8.22, "Hall_mobility_for_each_nm_of_path_cm2_V_s": 0.106}, "r²SCAN with spin–orbit coupling": {"sign": "as of electrons", "Hall_density_1e22_per_cm3": 36.4, "Hall_density_per_atom": 6.37, "Hall_mobility_for_each_nm_of_path_cm2_V_s": 0.134}}, "by_band_in_r²SCAN_for_equal_paths": {"about": "The bands near the Fermi level, upwards in energy, but for those with next to no part. Two that a screw axis sticks together on a face of the zone count as one.", "bands": [{"percent_of_the_conductivity": 46.1, "part_of_the_mean_Hall_coefficient_1e-10_m3_C": 1.43}, {"percent_of_the_conductivity": 53.9, "part_of_the_mean_Hall_coefficient_1e-10_m3_C": -1.6}]}, "magnetoresistance": {"about": "The rise of the resistivity in a field, in % and to no finer than 0.001, for equal paths. It depends only on the field times the path. A mean is over fields and currents along x, y and z. These values have no lab check.", "transverse_mean": {"r²SCAN": {"100 T nm": 0.54, "1000 T nm": 19.0}, "PBEsol": {"100 T nm": 0.54, "1000 T nm": 19.0}, "LAK": {"100 T nm": 0.54, "1000 T nm": 20.0}, "HSE06": {"100 T nm": 0.53, "1000 T nm": 19.0}, "r²SCAN with spin–orbit coupling": {"100 T nm": 0.42, "1000 T nm": 18.0}}, "longitudinal_mean": {"r²SCAN": {"100 T nm": 0.11, "1000 T nm": 2.6}, "PBEsol": {"100 T nm": 0.11, "1000 T nm": 2.5}, "LAK": {"100 T nm": 0.12, "1000 T nm": 2.7}, "HSE06": {"100 T nm": 0.11, "1000 T nm": 2.7}, "r²SCAN with spin–orbit coupling": {"100 T nm": 0.096, "1000 T nm": 2.6}}, "in_r²SCAN_at_100_T_nm": {"field along x": {"current along x": 0.12, "current along y": 0.58, "current along z": 0.32}, "field along y": {"current along x": 0.58, "current along y": 0.12, "current along z": 0.32}, "field along z": {"current along x": 0.71, "current along y": 0.71, "current along z": 0.11}}}, "Fermi_surface": {"r²SCAN": {"rho_lambda_1e-16_ohm_m2": {"along a": 14.9, "along c": 9.46, "mean": 12.5}, "mean_speed_1e5_m_s": 11.4, "ballistic_conductance_1e15_S_m2": {"(001)": 0.751, "(100)": 0.592, "(110)": 0.493, "(101)": 0.59, "(111)": 0.577}}, "PBEsol": {"rho_lambda_1e-16_ohm_m2": {"along a": 15.1, "along c": 9.25, "mean": 12.5}, "mean_speed_1e5_m_s": 10.8, "ballistic_conductance_1e15_S_m2": {"(001)": 0.765, "(100)": 0.589, "(110)": 0.492, "(101)": 0.589, "(111)": 0.577}}, "LAK": {"rho_lambda_1e-16_ohm_m2": {"along a": 14.8, "along c": 9.78, "mean": 12.7}, "mean_speed_1e5_m_s": 11.5, "ballistic_conductance_1e15_S_m2": {"(001)": 0.729, "(100)": 0.589, "(110)": 0.49, "(101)": 0.588, "(111)": 0.571}}, "HSE06": {"rho_lambda_1e-16_ohm_m2": {"along a": 15.0, "along c": 9.43, "mean": 12.5}, "mean_speed_1e5_m_s": 13.4, "ballistic_conductance_1e15_S_m2": {"(001)": 0.75, "(100)": 0.588, "(110)": 0.49, "(101)": 0.593, "(111)": 0.576}}, "r²SCAN with spin–orbit coupling": {"rho_lambda_1e-16_ohm_m2": {"along a": 15.6, "along c": 9.38, "mean": 12.8}, "mean_speed_1e5_m_s": 11.1, "ballistic_conductance_1e15_S_m2": {"(001)": 0.747, "(100)": 0.571, "(110)": 0.479, "(101)": 0.579, "(111)": 0.565}}}, "at_0_K": {"Hall_coefficient_1e-10_m3_C": {"r²SCAN": {"equal_mean_free_paths": {"field along a": -0.551, "field along c": 0.591, "mean": -0.17}, "equal_relaxation_times": {"field along a": -0.655, "field along c": 0.914, "mean": -0.132}}}, "largest_change_of_a_component_with_finer_meshes_and_sheets_in_r²SCAN": {"equal_mean_free_paths": {"1e-10_m3_C": 0.001, "percent_of_the_largest_component": 0.1}, "equal_relaxation_times": {"1e-10_m3_C": 0.003, "percent_of_the_largest_component": 0.3}}}, "copper_calculated_likewise": {"Hall_coefficient_at_295_K_1e-10_m3_C": {"with_the_phonons'_scattering": {"r²SCAN": -0.399, "PBEsol": -0.389, "RPBE": -0.477}, "equal_mean_free_paths": {"r²SCAN": -0.357, "PBEsol": -0.358, "LAK": -0.35, "HSE06": -0.375}, "equal_relaxation_times": {"r²SCAN": -0.452, "PBEsol": -0.453, "LAK": -0.444, "HSE06": -0.472}}, "transverse_magnetoresistance_at_100_T_nm_percent": {"r²SCAN": 0.027, "PBEsol": 0.027, "LAK": 0.027, "HSE06": 0.028}}, "structure_in_r²SCAN": {"conventional_cell": {"lengths_A": [3.049, 3.049, 3.7644], "angles_deg": [90.0, 90.0, 90.0]}, "primitive_vectors_A": [[3.049, 0.0, 0.0], [0.0, 3.049, 0.0], [0.0, 0.0, 3.7644]], "fractional_sites": [["Pd", 0.0, 0.0, 0.0], ["Hg", 0.5, 0.5, 0.5]]}, "notes_on_the_results": {"doubts": ["In r²SCAN its bands' parts of the mean Hall coefficient for equal paths nearly cancel, so unequal scattering could change even its sign."]}, "run_times": ["r²SCAN relaxation of the crystal, with a search for lower electronic states, in our DFT code (2 atoms): 26 s on 32 vCPUs (Intel Xeon).", "r²SCAN Fermi sheets at 295 K, with their orbits in a magnetic field, in our DFT code (2 atoms): 80 s on 16 vCPUs (Intel Xeon).", "r²SCAN Fermi sheets at 0 K, with their orbits in a magnetic field, in our DFT code, 2 runs (2 atoms): 15 to 37 s each on 16 vCPUs (Intel Xeon).", "PBEsol Fermi sheets at 295 K, with their orbits in a magnetic field, in our DFT code (2 atoms): 65 s on 16 vCPUs (Intel Xeon).", "LAK Fermi sheets at 295 K, with their orbits in a magnetic field, in our DFT code (2 atoms): 35 s on 16 vCPUs (Intel Xeon).", "HSE06 Fermi sheets at 295 K, with their orbits in a magnetic field, in our DFT code (2 atoms): 83 s on 16 vCPUs (Intel Xeon).", "r²SCAN with spin–orbit coupling Fermi sheets at 295 K, with their orbits in a magnetic field, in our DFT code (2 atoms): 29 s on 16 vCPUs (AMD EPYC).", "r²SCAN phonons and their Hall coefficient, in our DFT code (2 atoms): 266 s on 32 vCPUs (AMD EPYC).", "PBEsol relaxation of the crystal, with a search for lower electronic states, in our DFT code (2 atoms): 20 s on 32 vCPUs (AMD EPYC).", "PBEsol phonons and their Hall coefficient, in our DFT code (2 atoms): 355 s on 32 vCPUs (Intel Xeon).", "RPBE relaxation of the crystal, with a search for lower electronic states, in our DFT code (2 atoms): 30 s on 32 vCPUs (AMD EPYC 9755).", "RPBE phonons and their Hall coefficient, in our DFT code (2 atoms): 190 s on 32 vCPUs (AMD EPYC)."]}